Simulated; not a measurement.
{"material": "amorphous SiO₂/largely crystalline HfO₂ with an oxide layer of Ac, at 3.6×10¹⁴ cations/cm²", "family": "thinner and thicker dipole layers between amorphous silica and largely crystalline hafnia", "design": {"dopant": "Ac", "codopant": null, "share": 50, "cations": 4}, "added_cations_1e14_per_cm2": {"Ac": 3.63}, "method": "Learned potentials made this structure. NEP89 quenched the two films, and PET-MAD relaxed them, and then, with every mass set to 25 u, melted the middle of the stack at 5000 K, held it at 3200 K for 4.5 ps, cooled it to 1400 K in 9 ps and then to 100 K, and relaxed it. r²SCAN at 500 eV (PAW, Γ point, dipole correction) then relaxed it for up to 12 steps, towards 0.12 eV/Å. Atoms tagged 0 stayed where the potentials put them, and those tagged 2 moved as one body. The undoped stacks' and crystalline oxides' values were calculated beforehand in the DFT code, with the same PAW files. A threshold shift is the vacuum step of a blank, which is the same stack with a layer of HfO₂, less this stack's. The blank's layer has as many cations as this one. What HSE06 adds to the blank is taken from a blank with eight. No cell was tested for whether bonds still join the silica to the hafnia.", "check_against_measurements": "At this dose the method failed its check. With La, Al and Y, mean shifts from the blank were 0.165 V off, where predicting no shift gives 0.166, though the three came out in the measured order. From the stack with no layer, which wasn't the check's zero, they were 0.05 V off. The measured values were interpolated or scaled from other doses, and the other elements and quantities are unchecked at this one. No measured shift was compared for Ac.", "limits": "There is no silicon channel, gate metal or fixed charge, and the layer was put at the interface by hand. The potentials have no explicit long-range electrostatics. PET-MAD's energies favour large dipoles more than r²SCAN's do, so it probably exaggerates differences between layers. The slab's free faces can set its gap. The melt's height is fixed by an assumed volume for each oxide, which the added thickness mostly repeats.", "note": "This is one small glass. Its step scatters from glass to glass by 0.6 to 1.2 V, depending on the layer, so only the mean of many is a prediction. A state's shares are as the DFT code divides it among the atoms, and another division would give other shares.", "zero_of_the_shifts": "The blank only adds HfO₂ to HfO₂, which should shift nothing, yet its vacuum step lies 0.21 ± 0.05 V from that of the stack with no layer, for an unknown cause. So the zero of these shifts is unsure by about that much, and those from the blank were mostly more negative than the measured ones.", "threshold_shift_of_all_cells_V": {"mean": -0.321, "standard_error": 0.074, "cells": 128, "mean_from_the_stack_with_no_layer": -0.108}, "r2SCAN": {"vacuum_step_hafnia_less_silica_eV": -0.687, "slab_gap_eV": 4.158, "highest_filled_state_shares": {"O": 0.93, "Si": 0.01, "Hf": 0.03, "Ac": 0.03}, "lowest_empty_state_shares": {"O": 0.41, "Si": 0.0, "Hf": 0.59, "Ac": 0.0}, "threshold_shift_V": -0.668, "largest_force_left_eV_per_angstrom": 0.077, "dopants": {"Ac": {"effective_coordination_number": 5.71, "oxygen_bond_angstrom": 2.545, "share_of_its_oxygens_on_Si": 0.58, "share_of_its_oxygens_on_Hf": 0.62}}, "Si_O_Si_bridges": 43, "oxygens_on_one_Si": 10, "O_O_bonds": 0}, "structure_from_the_learned_potentials": {"cell_angstrom": [10.5, 10.5, 28.0], "elements": "O O O O O O Si Si O Si Si O Si Si O O O Si O O O O O Si O Si O O O O O O Si O O Si Si Si O Si O O O O Si O O O Si O O Si Si Si O Si O O O Si O Si O O O Si O O O Si O O O Hf O Hf O O Hf O O O O O Hf Hf O O O O O O Hf O Hf O O O O Hf O O O O O O Hf Hf Hf Hf O O Hf O O O Hf Hf O O O Hf O O O Hf Hf Hf O Hf O O O Hf Hf O O Hf O O O O O Hf Ac Ac Ac O Ac O O O O O", "tags": "0100101101011100000011111000011001011101100101010000111000100011111111112112211222121222121121121111222111121211222221222121222221211211121121111111111111", "positions_angstrom": [[6.141, 8.973, 7.409], [7.664, 5.715, 12.929], [9.391, 1.949, 9.169], [10.166, 5.298, 6.363], [0.956, 7.888, 10.057], [6.963, 2.756, 8.521], [8.325, 3.199, 9.275], [1.377, 4.295, 14.974], [1.742, 6.793, 5.591], [4.709, 8.904, 10.56], [8.683, 5.002, 6.969], [8.664, 0.106, 11.21], [7.394, 4.268, 13.784], [1.412, 9.068, 13.836], [5.403, 3.307, 6.564], [3.148, 7.397, 7.768], [1.824, 9.548, 8.092], [3.17, 6.574, 6.363], [3.683, 3.306, 8.541], [4.172, 9.455, 9.158], [6.144, 9.506, 11.016], [6.274, 3.372, 12.915], [9.602, 6.512, 11.351], [3.639, 2.673, 10.147], [7.216, 6.557, 10.269], [0.199, 6.823, 6.113], [8.494, 9.266, 6.685], [4.538, 7.1, 5.634], [6.724, 8.22, 5.114], [2.885, 1.263, 10.632], [1.543, 4.062, 13.373], [7.877, 6.436, 6.748], [0.592, 8.653, 8.679], [2.975, 3.774, 11.111], [10.077, 9.801, 9.162], [9.02, 0.386, 9.644], [0.624, 7.09, 11.417], [7.424, 9.808, 11.976], [7.638, 0.006, 8.923], [8.046, 6.734, 11.65], [7.203, 0.323, 15.871], [3.407, 5.007, 6.614], [8.854, 4.558, 8.542], [1.59, 5.839, 11.439], [5.357, 8.448, 6.052], [1.604, 5.056, 17.636], [4.016, 9.436, 6.394], [3.62, 9.363, 11.663], [8.147, 7.855, 5.903], [7.968, 3.675, 6.283], [6.979, 1.038, 6.576], [7.304, 10.127, 7.396], [3.01, 0.352, 12.047], [5.681, 6.045, 9.908], [7.168, 0.189, 13.271], [4.506, 4.257, 7.53], [0.11, 7.644, 7.515], [5.345, 5.358, 8.444], [7.925, 8.228, 12.348], [3.329, 9.028, 7.842], [9.567, 7.525, 5.135], [6.842, 2.643, 6.911], [7.754, 3.421, 10.787], [2.76, 8.541, 14.538], [4.759, 7.287, 10.352], [6.188, 3.454, 11.282], [5.197, 2.374, 10.624], [4.784, 8.133, 17.058], [5.51, 4.875, 10.984], [2.526, 4.818, 12.269], [0.699, 7.931, 12.822], [1.612, 10.42, 12.863], [10.359, 3.68, 22.885], [3.258, 9.354, 17.659], [10.181, 5.414, 19.155], [10.357, 10.371, 21.359], [5.107, 9.252, 21.072], [6.852, 5.423, 19.136], [5.081, 6.849, 18.781], [5.107, 6.53, 20.873], [5.108, 4.001, 21.063], [6.855, 3.681, 22.882], [3.314, 7.913, 19.114], [8.607, 9.256, 21.066], [5.196, 1.47, 18.635], [6.857, 5.119, 21.353], [10.36, 6.487, 22.824], [10.355, 1.237, 22.836], [6.734, 7.976, 15.317], [1.606, 9.251, 21.068], [1.678, 0.198, 17.282], [8.505, 3.046, 17.021], [1.606, 7.778, 22.456], [5.076, 5.533, 17.185], [3.492, 4.242, 17.474], [8.608, 4.006, 21.07], [8.638, 3.319, 13.999], [8.751, 8.397, 17.067], [10.476, 2.709, 18.652], [6.671, 9.207, 16.91], [5.115, 1.28, 20.875], [8.607, 6.533, 20.87], [3.354, 8.927, 22.886], [6.913, 0.216, 18.965], [3.485, 5.381, 19.22], [3.227, 2.595, 18.606], [6.836, 4.231, 17.386], [1.607, 2.532, 22.461], [8.569, 6.895, 18.765], [5.106, 7.78, 22.459], [0.709, 3.042, 15.821], [0.248, 5.44, 15.386], [10.359, 5.117, 21.353], [3.358, 6.484, 22.828], [1.612, 6.528, 20.87], [10.355, 8.928, 22.883], [3.357, 10.365, 21.358], [10.496, 9.402, 17.577], [6.856, 6.487, 22.827], [6.858, 8.929, 22.885], [8.608, 1.286, 20.875], [1.554, 1.48, 18.831], [1.609, 3.999, 21.066], [6.844, 2.738, 18.862], [3.358, 3.678, 22.883], [3.358, 5.117, 21.353], [8.606, 7.783, 22.455], [5.109, 2.533, 22.457], [3.36, 1.236, 22.828], [8.595, 1.574, 18.646], [1.603, 1.279, 20.878], [10.398, 0.116, 19.28], [3.407, 0.132, 19.256], [6.857, 10.371, 21.36], [10.187, 4.31, 17.286], [8.55, 5.661, 17.106], [6.801, 7.964, 18.693], [8.608, 2.533, 22.462], [9.399, 0.558, 17.097], [2.93, 4.545, 15.523], [6.862, 1.238, 22.835], [5.179, 2.923, 16.994], [4.851, 0.16, 17.07], [1.558, 6.716, 18.803], [9.01, 7.242, 14.911], [5.501, 1.47, 14.699], [4.487, 6.783, 14.816], [1.615, 8.093, 17.237], [9.388, 1.232, 14.841], [0.142, 9.355, 14.892], [3.938, 1.084, 13.116], [3.696, 5.6, 13.011], [6.668, 4.659, 15.174], [10.341, 7.932, 19.032]]}, "structure_after_r2SCAN": {"cell_angstrom": [10.5, 10.5, 28.0], "elements": "O O O O O O Si Si O Si Si O Si Si O O O Si O O O O O Si O Si O O O O O O Si O O Si Si Si O Si O O O O Si O O O Si O O Si Si Si O Si O O O Si O Si O O O Si O O O Si O O O Hf O Hf O O Hf O O O O O Hf Hf O O O O O O Hf O Hf O O O O Hf O O O O O O Hf Hf Hf Hf O O Hf O O O Hf Hf O O O Hf O O O Hf Hf Hf O Hf O O O Hf Hf O O Hf O O O O O Hf Ac Ac Ac O Ac O O O O O", "tags": "0100101101011100000011111000011001011101100101010000111000100011111111112112211222121222121121121111222111121211222221222121222221211211121121111111111111", "positions_angstrom": [[6.141, 8.973, 7.409], [7.639, 5.806, 12.727], [9.391, 1.949, 9.169], [10.166, 5.298, 6.363], [1.041, 7.93, 10.037], [6.963, 2.756, 8.521], [8.333, 3.195, 9.27], [1.494, 4.335, 14.811], [1.742, 6.793, 5.591], [4.706, 8.923, 10.557], [8.683, 5.002, 6.969], [8.676, 0.16, 11.188], [7.468, 4.38, 13.612], [1.441, 9.121, 13.73], [5.403, 3.307, 6.564], [3.148, 7.397, 7.768], [1.824, 9.548, 8.092], [3.17, 6.574, 6.363], [3.683, 3.306, 8.541], [4.172, 9.455, 9.158], [6.144, 9.542, 10.945], [6.309, 3.422, 12.867], [9.609, 6.605, 11.206], [3.653, 2.66, 10.108], [7.219, 6.638, 10.118], [0.199, 6.823, 6.113], [8.494, 9.266, 6.685], [4.538, 7.1, 5.634], [6.724, 8.22, 5.114], [2.864, 1.265, 10.518], [1.615, 4.031, 13.227], [7.877, 6.436, 6.748], [0.592, 8.653, 8.679], [3.019, 3.797, 11.022], [10.077, 9.801, 9.162], [9.028, 0.396, 9.63], [0.649, 7.1, 11.358], [7.411, 9.863, 11.91], [7.638, 0.006, 8.923], [8.057, 6.823, 11.492], [7.311, 0.553, 15.735], [3.407, 5.007, 6.614], [8.854, 4.558, 8.542], [1.538, 5.799, 11.325], [5.357, 8.448, 6.052], [1.734, 5.194, 17.407], [4.016, 9.436, 6.394], [3.634, 9.422, 11.645], [8.147, 7.855, 5.903], [7.968, 3.675, 6.283], [6.979, 1.038, 6.576], [7.304, 10.127, 7.396], [2.958, 0.402, 11.96], [5.683, 6.078, 9.882], [7.117, 0.268, 13.166], [4.506, 4.257, 7.53], [0.11, 7.644, 7.515], [5.345, 5.358, 8.444], [7.948, 8.3, 12.214], [3.329, 9.028, 7.842], [9.567, 7.525, 5.135], [6.842, 2.643, 6.911], [7.773, 3.412, 10.772], [2.832, 8.688, 14.392], [4.756, 7.302, 10.374], [6.201, 3.461, 11.239], [5.214, 2.373, 10.592], [4.913, 8.283, 16.798], [5.567, 4.895, 10.939], [2.553, 4.849, 12.149], [0.74, 7.918, 12.771], [1.536, 10.436, 12.696], [10.483, 3.856, 22.588], [3.371, 9.49, 17.377], [10.3, 5.579, 18.888], [10.481, 10.546, 21.063], [5.232, 9.428, 20.776], [6.973, 5.585, 18.864], [5.199, 7.014, 18.498], [5.231, 6.706, 20.576], [5.232, 4.177, 20.766], [6.98, 3.857, 22.586], [3.435, 8.073, 18.848], [8.731, 9.432, 20.77], [5.308, 1.616, 18.37], [6.981, 5.295, 21.056], [10.484, 6.662, 22.528], [10.479, 1.413, 22.54], [6.847, 8.167, 15.058], [1.731, 9.427, 20.771], [1.814, 0.333, 16.976], [8.629, 3.203, 16.779], [1.731, 7.954, 22.16], [5.186, 5.682, 16.921], [3.615, 4.383, 17.241], [8.732, 4.182, 20.774], [8.78, 3.529, 13.754], [8.833, 8.554, 16.826], [10.575, 2.854, 18.434], [6.804, 9.365, 16.661], [5.239, 1.456, 20.579], [8.732, 6.709, 20.574], [3.478, 9.102, 22.59], [7.024, 0.358, 18.715], [3.617, 5.546, 18.951], [3.334, 2.732, 18.339], [6.96, 4.378, 17.145], [1.732, 2.708, 22.165], [8.689, 7.077, 18.487], [5.231, 7.956, 22.163], [0.86, 3.101, 15.692], [0.372, 5.489, 15.184], [10.484, 5.293, 21.057], [3.482, 6.66, 22.532], [1.736, 6.704, 20.574], [10.48, 9.104, 22.587], [3.481, 10.541, 21.062], [10.626, 9.537, 17.227], [6.981, 6.663, 22.531], [6.982, 9.105, 22.589], [8.733, 1.461, 20.579], [1.651, 1.612, 18.521], [1.733, 4.174, 20.77], [6.96, 2.879, 18.605], [3.483, 3.854, 22.587], [3.482, 5.292, 21.057], [8.731, 7.959, 22.158], [5.233, 2.709, 22.161], [3.484, 1.412, 22.531], [8.713, 1.711, 18.35], [1.728, 1.454, 20.582], [10.537, 0.25, 18.983], [3.514, 0.281, 18.97], [6.982, 10.547, 21.064], [10.306, 4.441, 17.074], [8.681, 5.818, 16.854], [6.911, 8.124, 18.451], [8.732, 2.708, 22.165], [9.557, 0.712, 16.817], [3.049, 4.623, 15.304], [6.986, 1.414, 22.539], [5.3, 3.075, 16.76], [4.944, 0.31, 16.809], [1.681, 6.879, 18.518], [9.076, 7.263, 14.713], [5.443, 1.563, 14.587], [4.63, 6.903, 14.612], [1.756, 8.213, 16.961], [9.425, 1.376, 14.571], [0.204, 9.403, 14.811], [3.796, 1.231, 13.014], [3.696, 5.701, 12.835], [6.809, 4.852, 15.001], [10.47, 8.086, 18.719]]}, "run_times": ["melt and quench of 2 cells with the learned potential PET-MAD, 64 runs (154 atoms): 1,925 to 4,629 s each on 4 vCPUs (AMD EPYC, Intel Xeon).", "r²SCAN relaxation, 128 runs (154 atoms): 229 to 1,231 s each on 16 vCPUs (AMD EPYC, Intel Xeon).", "HSE06 single point, 4 runs (154 atoms): 626 to 1,275 s each on 16 vCPUs (AMD EPYC)."]}